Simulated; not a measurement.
{"formula": "Mg5In6Bi", "space_group": "Immm", "property": "plasma frequency and Fermi velocity", "method": {"name": "r²SCAN", "program": "The DFT code and BoltzTraP2 26.3.1", "known_error": "In our tests on 28 metals, its plasma frequencies missed the measured ones by 13% in the median and were mostly too high, most of all in the magnets Fe and FeSn, at 1.7 and 2.6 times the measured."}, "notes": ["BoltzTraP2 interpolated the bands from 6581 irreducible k-points. The sums over the Fermi surface are at 300 K, without spin–orbit coupling. The plasma frequency is Drude's, unscreened. All electrons are taken to have one mean free path λ, which isn't calculated. Correlations that make electrons heavier are left out."], "values": {"plasma_frequency_eV": 6.38, "rms_fermi_velocity_1e5_m_per_s": 9.51, "resistivity_times_mean_free_path_1e-16_ohm_m2": 12.4, "lowest_plasma_frequency_eV": 5.82, "highest_plasma_frequency_eV": 6.76, "resistivity_times_mean_free_path_along_best_axis_1e-16_ohm_m2": 11.0, "resistivity_times_mean_free_path_along_worst_axis_1e-16_ohm_m2": 14.4}, "structure": {"cell": {"a": 4.638, "b": 9.054, "c": 13.69}, "sites": [["Mg", "2a", 0, 0, 0], ["Mg", "4i", 0, 0, 0.342], ["Mg", "4j", 0.5, 0, 0.1747], ["In", "4h", 0, 0.2743, 0.5], ["In", "8l", 0, 0.2363, 0.1717], ["Bi", "2d", 0.5, 0, 0.5]], "relaxed_in": "r²SCAN", "starting_structure": "a calculated one from the Alexandria database"}, "ground_state": {"method": "r²SCAN", "program": "dft", "energy_above_hull_meV_per_atom": 75, "magnetic_order": "none"}, "notes_on_the_results": {"notes": ["The plasma frequency is 6.76 eV along a, 6.52 along c and 5.82 along b, with a root mean square of 6.38. On their own k-mesh, these sums have 0.41 states per eV and atom at the Fermi level.", "The resistivity times λ is 11.0 × 10⁻¹⁶ Ω m² along a, 12.1 along c and 14.4 along b, with a harmonic mean of 12.4."]}, "run_times": {"this_property": ["r²SCAN single point with band energies, 14 runs (12 atoms, 144 k-points): from 9 s (bands at 54 k-points) to 81 s (bands at 2,193 k-points) on 16 vCPUs, summing to 8.4 min.", "BoltzTraP2, band interpolation and Boltzmann transport, 5 runs (12 atoms, 7 bands): from 7 s (54 irreducible k-points) to 34 s (2,349 irreducible k-points) on 4 vCPUs (AMD EPYC), summing to 79 s.", "BoltzTraP2, band interpolation and Boltzmann transport (12 atoms, 7 bands, 6,581 irreducible k-points): 2.4 min on 32 vCPUs (AMD EPYC).", "Together these used 3.6 vCPU-hours."]}}